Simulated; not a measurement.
{"formula": "ZrS", "space_group": "I4_1md", "property": "effective masses", "method": {"name": "r²SCAN without spin–orbit coupling or phonons, as the bare bands' conductivity masses, averaged over each edge's carriers at 300 K", "program": "The DFT code and BoltzTraP2 26.3.1"}, "notes": ["A carrier's mass is the harmonic mean over directions.", "The distance to the next band is the least at one k-point, among the states within 0.1 eV of the edge.", "Coordinates of k are in the reciprocal axes of the conventional cell."], "caution": "Some of these results are doubtful; see the notes after them.", "values": {"electron_mass_mₑ": 0.38, "electron_masses_by_direction_mₑ": {"in the ab plane": 0.31, "along c": 0.7}, "electron_density_of_states_mass_mₑ": 1.6, "effective_density_of_conduction_states_at_300_K_per_cm3": 4.9e+19, "conduction_bottom_at": "near k = (0.36, 0, 1)", "distance_to_the_next_conduction_band_eV": 0.34, "hole_mass_mₑ": 0.16, "hole_masses_by_direction_mₑ": {"in the ab plane": 0.12, "along c": 0.39}, "hole_density_of_states_mass_mₑ": 0.41, "effective_density_of_valence_states_at_300_K_per_cm3": 6.5e+18, "valence_top_at": "near k = (0.31, 0, 1)", "distance_to_the_next_valence_band_eV": 1.51}, "structure": {"cell": {"a": 3.445, "c": 12.059}, "sites": [["Zr", "4a", 0, 0, 0], ["S", "4a", 0, 0, 0.4165]], "relaxed_in": "r²SCAN", "starting_structure": "a calculated one from the Alexandria database"}, "ground_state": {"method": "r²SCAN", "program": "dft", "energy_above_hull_meV_per_atom": 16, "magnetic_order": "none"}, "notes_on_the_results": {"notes": ["HSE06 puts the conduction bottom near k = (0.24, 0.24, 0), so the electrons' masses may differ from these.", "The gap of these bands, 0.17 eV, is well under HSE06's with spin–orbit coupling, 0.29, so a light band's mass is probably too light.", "The remaining notes are on the crystal's structure and ground state.", "The crystal lies 16 meV per atom above another structure of this formula, one built by analogy with a form of HfS, in space group P-6m2.", "In r²SCAN, a gap as narrow as this crystal's is often half the real one, or less."], "on_the_method": {"known_error": "These bands' gap is far from HSE06's, which our tests don't cover, and a light band's mass can then be off by a factor of two or more."}}, "run_times": {"this_property": ["r²SCAN single point with band energies, 7 runs (4 atoms, 400 k-points): from 6 s (bands at 1 k-point) to 14 s (bands at 320 k-points) on 4 vCPUs (AMD EPYC), summing to 72 s.", "BoltzTraP2, band interpolation and Boltzmann transport (4 atoms, 3 bands, 791 irreducible k-points): 42 s on 4 vCPUs (AMD EPYC).", "Together these used 7.6 vCPU-minutes."]}}